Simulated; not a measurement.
{"formula": "Sr3Zn2Sn4", "space_group": "C2/m", "property": "optical response and colour of a metal", "method": {"name": "r²SCAN", "program": "dft", "known_error": "In our tests on 21 metals, its reflectance near 633 nm missed the measured one by 4 percentage points in the median, but by 19 to 28 in copper, TiN and AuAl₂, and in an earlier test by 38 in VN."}, "notes": ["The spectrum is that of independent particles, without local fields or spin–orbit coupling. The free electrons' damping isn't calculated, but taken as 0.1 eV. The transitions between bands are smeared by 0.1 eV, and their lifetimes, which would smooth peaks and dips, are left out.", "A reflectance is a flat surface's at normal incidence, and the colour is that of its mirror reflection in daylight. They and ε are means over polarisations. The film is free-standing and has that mean ε, and the sunlight is AM1.5G. The sphere is far smaller than the wavelength, and a value for a range is a mean over photon energy.", "The lowest plasmon is taken as the first energy at which ε₁ rises through zero with an ε₂ under 2, or under 5 if that zero is sharp. The strongest peak of energy loss can lie far higher. Over 8 eV ε₁ often grazes zero, so the plasmon can be many eV wide, and another zero could have counted. Its energy hasn't been tested against measurement."], "structure": {"cell": {"a": 12.561, "b": 4.633, "c": 9.287, "beta": 99.04}, "sites": [["Sr", "2a", 0, 0, 0], ["Sr", "4i", 0.341, 0, 0.3297], ["Zn", "4i", 0.3749, 0, 0.7016], ["Sn", "4i", 0.0626, 0, 0.3821], ["Sn", "4i", 0.3001, 0, 0.9491]], "relaxed_in": "r²SCAN", "starting_structure": "a calculated one from the Alexandria database"}, "values": {"unscreened_plasma_energy_of_free_electrons_eV": 2.09, "least_unscreened_plasma_energy_over_polarisations_eV": 1.22, "polarisation_of_plasmon_and_onset": "in the direction in which the crystal conducts best", "lowest_plasmon_eV": 11.49, "interband_onset_eV": null, "reflectance_percent": {"450 nm": 47, "550 nm": 49, "633 nm": 49, "650 nm": 49}, "permittivity_at_633_nm": {"ε1": 8.4, "ε2": 21}, "interband_ε2": {"0.5 eV": 8.1, "0.75 eV": 11, "1 eV": 20, "1.25 eV": 18, "1.5 eV": 17, "2 eV": 21, "3 eV": 13, "5 eV": 5.5}, "colour_CIELAB": {"L*": 75, "a*": 0, "b*": 2, "C*": 2}, "sunlight_absorbed_by_an_opaque_piece_percent": 53, "daylight_through_a_10_nm_film_percent": 22, "width_of_hyperbolic_range_eV": 0.0, "absorption_of_a_small_sphere_in_water_um2_per_um3": {"400 to 700 nm": 13, "700 to 1350 nm": 4.5}, "mean_interband_ε2_from_800_to_2500_nm": 15}, "ground_state": {"method": "r²SCAN", "program": "dft", "energy_above_hull_meV_per_atom": 17, "magnetic_order": "none"}, "notes_on_the_results": {"notes": ["The free electrons' plasma energy is 2.09 eV (2.4 along b, 2.4 at 28° from a and 1.2 at 37° from c). The plasmon is given for light polarised in the direction in which the crystal conducts best. That polarisation's ε₁ first rises through zero at 0.45 eV, but with an ε₂ of 11 that is too damped to count as a plasmon. The lowest zero that is sharp, or has little loss, is the plasmon at 11.49 eV.", "Up to 8 eV, the mean ε₂ of the transitions between bands has local peaks of 22 at 1.1 eV and 21 at 2.0 eV. For light polarised in the direction in which the crystal conducts best, the ε₂ of the transitions between bands is already over 1 at 0.3 eV, the lowest energy that is looked at, so no onset is given. A clear window, in which it stays under 1 just above the plasmon, is looked for only where the plasmon lies under 5 eV.", "At 633 nm, by axis, ε is 5.7 + 12i at 29° from a, 8.5 + 26i at 20° from c and 11 + 25i along b. Depending on the polarisation, the reflectance runs from 39 to 54%, a contrast of 16 points by the unrounded values.", "The absorption of a small sphere of it in water has no strong, clear peak between 0.5 and 5 eV, but rises to 92 μm² per μm³ by 5 eV. The sphere's plasmon needs ε₁ near −3.5 and a small ε₂.", "From 2.35 eV to 5.45 eV, ε₁ is negative for one polarisation and positive for another, and that is the widest of several such stretches. But to count as hyperbolic it has to be larger in size than ε₂ in both, and no such range is 0.05 eV wide. Within that stretch it comes nearest at 3.52 eV, where ε is −6.2 + 14i at 31° from c and 4.0 + 8.7i at 40° from a."]}, "run_times": {"this_property": ["r²SCAN single point with independent-particle optics (9 atoms, 240 k-points, 144 bands, k·p interpolation between the k-points): 2.8 min on 4 vCPUs (Intel Xeon)."]}}